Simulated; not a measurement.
{"material": "monolayer TiS₃ on 1T-TaS₂", "family": "contacts to monolayer semiconductors", "design": {"channel": "TiS3", "contact": "1T-TaS2", "face": null}, "system": "monolayer TiS₃ on 1T-TaS₂", "channel": "TiS₃", "contact": "1T-TaS₂", "contact_structure": "1T", "contact_face": "(0001)", "method": "One unstrained sheet on a slab of the contact, relaxed in r²SCAN+rVV10 by our DFT code, with 0.1 eV of Gaussian smearing, from a structure that the learned potential PET-MAD had chosen and relaxed. The Fermi level and the electrostatic potential are from r²SCAN+rVV10 single points in our DFT code. The work of separation is from r²SCAN+rVV10 single points on the whole and its two parts, in our DFT code. The free sheet's HSE06 band edges, from our DFT code, with corrections for spin–orbit coupling and the k-mesh from r²SCAN+rVV10 in VASP 6.6.1 (our patched build), are placed by the electrostatic potential at the sheet's innermost atoms. The values are the cells' weighted mean. The contact's top face has distorted and its underside hasn't, so the change in the vacuum level is counted from that top face, with the sheet removed and the contact's atoms left in place. That face's work function is from a single point on each bare slab, in r²SCAN+rVV10 in our DFT code, and wasn't checked against experiment.", "check_against_measurements": {"summary": "Against published spectra of 18 monolayers on clean conductors (such as those of Bruix et al.), hole barriers were 0.20 eV off (root mean square, and 0.64 at worst), and the change from one channel to another 0.13 eV off, while three monolayer transistors' electron barriers (Xing et al. and Liu et al.) were 0.16 to 0.63 eV under the calculated ones. The change from one contact to another is much less sure: in those spectra it was 0.23 eV off, no better than predicting no change (0.20), and in devices, mostly of thicker flakes that were calculated as one sheet, it was 0.34 eV off against 0.42, a gain that rests on one laboratory's series, with only 5 of 14 large calculated changes measured at half their size or more. One more measured contact gave no result, as its relaxation didn't settle. A later comparison, with one spectrum each of MoSSe, WSSe, PtTe₂, phosphorene, arsenene and PbI₂ (such as that of Sakano et al.), was worse: their hole barriers were 0.38 eV off (0.73 for phosphorene), and a change of channel 0.41 eV, against 0.73 for predicting none. Beyond those, only the dichalcogenides of Mo and W, PtSe₂, InSe and GaSe were compared. The other properties, the metallic compounds and most of the other contacts weren't.", "properties": {"electron barrier": {"bar": "missed, with an error of 0.23 eV in a change of contact in spectra, against 0.20 for predicting no change, though it met the bar in devices and, over all the spectra, for a change of channel", "least_change_taken_as_resolved": "0.45 eV"}, "hole barrier": {"bar": "missed, with an error of 0.23 eV in a change of contact in spectra, against 0.20 for predicting no change, though it met the bar in devices and, over all the spectra, for a change of channel", "least_change_taken_as_resolved": "0.45 eV"}}, "failed": {"a barrier's change between two contacts, against spectra": "an error in a change of 0.23 eV, against a bar of 0.40 and 0.20 for predicting no change, though it beat that against devices"}}, "limits": "This is an ideal, clean and static contact to an undoped sheet, unlike a metal that is evaporated straight onto one. The free sheet's edges are moved rigidly, which leaves out the contact's screening of the gap and the mixing of their states. Barriers read from transistors can be far lower. Only pure Fe, Co and Ni have spin, and no charge density wave is looked for, though a contact's free top layer can relax into one. The sheet can shift one thin slab's work function by up to about 0.3 eV.", "definitions": "The electron barrier is the sheet's conduction edge less the Fermi level, and the hole barrier the Fermi level less its valence edge. The spacing is between the two facing planes of atoms. The work of separation parts the two without letting either relax.", "free_sheet": {"structure": "ZrSe₃ type", "lattice_A": [3.401, 5.006], "ionisation_energy_eV": 5.817, "electron_affinity_eV": 4.702}, "values": {"electron_barrier_eV": 0.59, "hole_barrier_eV": 0.526, "work_function_of_slab_underside_eV": 5.201, "work_function_of_bare_top_face_eV": 5.356, "vacuum_level_change_on_adding_sheet_eV": -0.073, "rigid_work_of_separation_J_per_m2": 0.301, "spacing_between_outer_planes_A": 3.276}, "cells": [{"contact_thickness": "2 layers", "contact_strains": [0.0395, 0.0275], "area_A2": 136.2, "weight": 0.35, "values": {"electron_barrier_eV": 0.636, "hole_barrier_eV": 0.479, "work_function_of_slab_underside_eV": 5.229, "work_function_of_bare_top_face_eV": 5.391, "vacuum_level_change_on_adding_sheet_eV": -0.061, "rigid_work_of_separation_J_per_m2": 0.289, "spacing_between_outer_planes_A": 3.278}, "largest_force_eV_per_A": 0.019, "structure_from_learned_potential": {"cell_A": [[3.401, 5.006, 0.0], [-17.005, 15.018, 0.0], [0.0, 0.0, 32.187]], "symbols": ["Ti", "Ti", "S", "S", "S", "S", "S", "S", "Ti", "Ti", "S", "S", "S", "S", "S", "S", "Ti", "Ti", "S", "S", "S", "S", "S", "S", "Ti", "Ti", "S", "S", "S", "S", "S", "S", "Ti", "Ti", "S", "S", "S", "S", "S", "S", "Ti", "Ti", "S", "S", "S", "S", "S", "S", "Ti", "Ti", "S", "S", "S", "S", "S", "S", "Ti", "Ti", "S", "S", "S", "S", "S", "S", "S", "S", "S", "S", "S", "S", "S", "S", "S", "S", "S", "S", "S", "Ta", "Ta", "Ta", "Ta", "Ta", "Ta", "Ta", "Ta", "Ta", "Ta", "Ta", "Ta", "Ta", "S", "S", "S", "S", "S", "S", "S", "S", "S", "S", "S", "S", "S", "S", "S", "S", "S", "S", "S", "S", "S", "S", "S", "S", "S", "S", "Ta", "Ta", "Ta", "Ta", "Ta", "Ta", "Ta", "Ta", "Ta", "Ta", "Ta", "Ta", "Ta", "S", "S", "S", "S", "S", "S", "S", "S", "S", "S", "S", "S", "S"], "positions_A": [[-22.276, 28.123, 23.681], [-20.578, 30.634, 21.011], [-22.277, 29.606, 19.536], [-20.576, 29.137, 25.18], [-22.298, 31.637, 19.501], [-20.574, 32.108, 25.182], [-22.278, 30.627, 22.775], [-20.573, 28.126, 21.913], [-18.869, 23.12, 23.68], [-17.166, 25.628, 21.01], [-18.854, 24.607, 19.51], [-17.173, 24.133, 25.181], [-18.878, 26.639, 19.508], [-17.169, 27.106, 25.179], [-18.87, 25.623, 22.771], [-17.166, 23.122, 21.912], [-18.871, 28.125, 23.68], [-17.172, 30.63, 21.006], [-18.871, 29.614, 19.504], [-17.174, 29.138, 25.18], [-18.883, 31.647, 19.508], [-17.171, 32.111, 25.179], [-18.872, 30.628, 22.77], [-17.169, 28.128, 21.911], [-15.468, 23.121, 23.681], [-13.762, 25.626, 21.008], [-15.45, 24.606, 19.517], [-13.772, 24.133, 25.184], [-15.472, 26.639, 19.504], [-13.768, 27.108, 25.18], [-15.465, 25.624, 22.773], [-13.766, 23.121, 21.912], [-12.074, 18.11, 23.685], [-10.376, 20.618, 21.012], [-12.057, 19.6, 19.502], [-10.376, 19.123, 25.187], [-12.085, 21.632, 19.506], [-10.372, 22.099, 25.185], [-12.071, 20.614, 22.777], [-10.375, 18.111, 21.916], [-12.069, 23.118, 23.682], [-10.367, 25.621, 21.008], [-12.054, 24.61, 19.493], [-10.374, 24.13, 25.187], [-12.066, 26.642, 19.51], [-10.369, 27.107, 25.182], [-12.065, 25.622, 22.774], [-10.369, 23.118, 21.913], [-8.674, 13.103, 23.685], [-6.982, 15.612, 21.013], [-8.671, 14.597, 19.494], [-6.974, 14.117, 25.184], [-8.695, 16.628, 19.516], [-6.973, 17.09, 25.185], [-8.676, 15.606, 22.777], [-6.975, 13.107, 21.915], [-8.674, 18.11, 23.685], [-6.978, 20.614, 21.011], [-8.674, 19.591, 19.521], [-6.976, 19.122, 25.187], [-8.685, 21.623, 19.501], [-6.972, 22.097, 25.186], [-8.673, 20.613, 22.778], [-6.973, 18.111, 21.916], [0.396, 6.965, 16.088], [0.238, 3.58, 16.091], [0.042, 0.084, 16.109], [-2.355, 8.828, 16.032], [-2.741, 5.338, 16.178], [-5.314, 10.818, 16.007], [-5.484, 7.392, 15.979], [-8.064, 12.677, 16.045], [-8.431, 9.179, 16.093], [-11.037, 14.678, 16.109], [-11.215, 11.251, 16.035], [-13.848, 16.537, 16.144], [-14.173, 13.046, 16.279], [-1.735, 6.798, 14.584], [-1.896, 3.63, 14.604], [1.533, 5.366, 14.712], [-4.188, 9.271, 14.591], [-4.63, 5.538, 14.572], [-7.444, 10.669, 14.536], [-7.479, 7.414, 14.567], [-9.949, 13.145, 14.662], [-10.452, 9.436, 14.607], [-13.177, 14.508, 14.666], [-9.912, 16.396, 14.647], [-15.742, 16.944, 14.729], [-12.639, 18.163, 14.666], [-0.574, 5.235, 13.217], [-0.79, 1.871, 13.198], [-14.702, 18.47, 13.215], [-3.544, 7.247, 13.116], [-3.819, 3.654, 13.166], [-6.329, 9.127, 13.123], [-3.179, 10.735, 13.003], [-9.313, 11.138, 13.15], [-6.159, 12.58, 13.207], [-12.084, 12.99, 13.204], [-8.985, 14.637, 13.078], [-15.053, 14.956, 13.259], [-11.924, 16.383, 13.224], [0.523, 6.931, 9.919], [0.262, 3.466, 9.919], [0.0, 0.0, 9.919], [-2.355, 8.857, 9.919], [-2.616, 5.391, 9.919], [-5.232, 10.782, 9.919], [-5.494, 7.316, 9.919], [-8.11, 12.708, 9.919], [-8.372, 9.242, 9.919], [-10.988, 14.633, 9.919], [-11.25, 11.167, 9.919], [-13.866, 16.558, 9.919], [-14.128, 13.093, 9.919], [-1.482, 7.06, 8.46], [-1.744, 3.594, 8.46], [1.395, 5.134, 8.46], [-4.36, 8.985, 8.46], [-4.622, 5.519, 8.46], [-7.238, 10.91, 8.46], [-7.5, 7.445, 8.46], [-10.116, 12.836, 8.46], [-10.378, 9.37, 8.46], [-12.994, 14.761, 8.46], [-9.854, 16.302, 8.46], [-15.872, 16.687, 8.46], [-12.732, 18.227, 8.46], [-0.61, 5.263, 7.0], [-0.872, 1.797, 7.0], [-14.738, 18.355, 7.0], [-3.488, 7.188, 7.0], [-3.75, 3.722, 7.0], [-6.366, 9.113, 7.0], [-3.227, 10.654, 7.0], [-9.244, 11.039, 7.0], [-6.104, 12.579, 7.0], [-12.122, 12.964, 7.0], [-8.982, 14.504, 7.0], [-15.0, 14.89, 7.0], [-11.86, 16.43, 7.0]]}, "structure_after_dft": {"cell_A": [[3.401, 5.006, 0.0], [-17.005, 15.018, 0.0], [0.0, 0.0, 32.187]], "symbols": ["Ti", "Ti", "S", "S", "S", "S", "S", "S", "Ti", "Ti", "S", "S", "S", "S", "S", "S", "Ti", "Ti", "S", "S", "S", "S", "S", "S", "Ti", "Ti", "S", "S", "S", "S", "S", "S", "Ti", "Ti", "S", "S", "S", "S", "S", "S", "Ti", "Ti", "S", "S", "S", "S", "S", "S", "Ti", "Ti", "S", "S", "S", "S", "S", "S", "Ti", "Ti", "S", "S", "S", "S", "S", "S", "S", "S", "S", "S", "S", "S", "S", "S", "S", "S", "S", "S", "S", "Ta", "Ta", "Ta", "Ta", "Ta", "Ta", "Ta", "Ta", "Ta", "Ta", "Ta", "Ta", "Ta", "S", "S", "S", "S", "S", "S", "S", "S", "S", "S", "S", "S", "S", "S", "S", "S", "S", "S", "S", "S", "S", "S", "S", "S", "S", "S", "Ta", "Ta", "Ta", "Ta", "Ta", "Ta", "Ta", "Ta", "Ta", "Ta", "Ta", "Ta", "Ta", "S", "S", "S", "S", "S", "S", "S", "S", "S", "S", "S", "S", "S"], "positions_A": [[-22.277, 28.124, 23.521], [-20.576, 30.63, 20.862], [-22.279, 29.594, 19.404], [-20.574, 29.142, 25.021], [-22.289, 31.629, 19.347], [-20.577, 32.112, 25.022], [-22.279, 30.629, 22.63], [-20.572, 28.124, 21.754], [-18.868, 23.121, 23.522], [-17.161, 25.625, 20.862], [-18.856, 24.605, 19.366], [-17.166, 24.138, 25.02], [-18.866, 26.64, 19.369], [-17.169, 27.108, 25.021], [-18.869, 25.623, 22.628], [-17.167, 23.121, 21.75], [-18.871, 28.125, 23.522], [-17.17, 30.626, 20.859], [-18.874, 29.611, 19.351], [-17.169, 29.143, 25.023], [-18.873, 31.647, 19.361], [-17.173, 32.113, 25.021], [-18.872, 30.627, 22.628], [-17.168, 28.126, 21.752], [-15.466, 23.12, 23.519], [-13.762, 25.627, 20.854], [-15.458, 24.602, 19.37], [-13.767, 24.136, 25.021], [-15.465, 26.638, 19.343], [-13.766, 27.109, 25.021], [-15.462, 25.626, 22.628], [-13.766, 23.12, 21.749], [-12.073, 18.11, 23.517], [-10.375, 20.617, 20.854], [-12.067, 19.6, 19.347], [-10.372, 19.128, 25.016], [-12.079, 21.635, 19.356], [-10.371, 22.1, 25.02], [-12.07, 20.614, 22.627], [-10.377, 18.109, 21.746], [-12.068, 23.118, 23.518], [-10.366, 25.617, 20.856], [-12.067, 24.608, 19.345], [-10.369, 24.135, 25.02], [-12.05, 26.644, 19.36], [-10.367, 27.107, 25.019], [-12.067, 25.622, 22.626], [-10.37, 23.117, 21.746], [-8.676, 13.104, 23.522], [-6.98, 15.606, 20.86], [-8.674, 14.594, 19.326], [-6.973, 14.123, 25.021], [-8.685, 16.63, 19.37], [-6.977, 17.092, 25.019], [-8.68, 15.603, 22.625], [-6.976, 13.104, 21.752], [-8.675, 18.109, 23.514], [-6.979, 20.606, 20.851], [-8.689, 19.589, 19.363], [-6.977, 19.128, 25.019], [-8.673, 21.624, 19.343], [-6.972, 22.099, 25.018], [-8.674, 20.614, 22.623], [-6.972, 18.109, 21.747], [0.383, 6.907, 16.127], [0.198, 3.52, 16.096], [0.011, 0.032, 16.108], [-2.378, 8.839, 15.998], [-2.744, 5.315, 16.124], [-5.311, 10.786, 15.996], [-5.53, 7.384, 15.97], [-8.08, 12.671, 16.027], [-8.434, 9.164, 16.088], [-11.011, 14.653, 16.083], [-11.187, 11.208, 16.036], [-13.885, 16.497, 16.17], [-14.185, 13.007, 16.21], [-1.681, 6.806, 14.585], [-1.93, 3.459, 14.604], [1.511, 5.285, 14.7], [-4.225, 9.222, 14.543], [-4.677, 5.628, 14.591], [-7.425, 10.668, 14.534], [-7.591, 7.433, 14.514], [-9.959, 13.105, 14.612], [-10.39, 9.368, 14.561], [-13.167, 14.53, 14.664], [-9.768, 16.337, 14.663], [-15.774, 16.914, 14.708], [-12.763, 18.076, 14.66], [-0.616, 5.191, 13.211], [-0.819, 1.82, 13.166], [-14.711, 18.424, 13.172], [-3.522, 7.217, 13.088], [-3.821, 3.663, 13.175], [-6.354, 9.102, 13.087], [-3.197, 10.728, 12.998], [-9.301, 11.1, 13.116], [-6.175, 12.548, 13.109], [-12.097, 12.988, 13.164], [-8.957, 14.607, 13.052], [-15.059, 14.897, 13.261], [-11.891, 16.382, 13.238], [0.523, 6.931, 10.209], [0.262, 3.466, 10.209], [0.0, 0.0, 10.209], [-2.355, 8.857, 10.209], [-2.616, 5.391, 10.209], [-5.232, 10.782, 10.209], [-5.494, 7.316, 10.209], [-8.11, 12.708, 10.209], [-8.372, 9.242, 10.209], [-10.988, 14.633, 10.209], [-11.25, 11.167, 10.209], [-13.866, 16.558, 10.209], [-14.128, 13.093, 10.209], [-1.482, 7.06, 8.742], [-1.744, 3.594, 8.742], [1.395, 5.134, 8.742], [-4.36, 8.985, 8.742], [-4.622, 5.519, 8.742], [-7.238, 10.91, 8.742], [-7.5, 7.445, 8.742], [-10.116, 12.836, 8.742], [-10.378, 9.37, 8.742], [-12.994, 14.761, 8.742], [-9.854, 16.302, 8.742], [-15.872, 16.687, 8.742], [-12.732, 18.227, 8.742], [-0.61, 5.263, 7.27], [-0.872, 1.797, 7.27], [-14.738, 18.355, 7.27], [-3.488, 7.188, 7.27], [-3.75, 3.722, 7.27], [-6.366, 9.113, 7.27], [-3.227, 10.654, 7.27], [-9.244, 11.039, 7.27], [-6.104, 12.579, 7.27], [-12.122, 12.964, 7.27], [-8.982, 14.504, 7.27], [-15.0, 14.89, 7.27], [-11.86, 16.43, 7.27]]}}, {"contact_thickness": "2 layers", "contact_strains": [-0.0084, -0.0276], "area_A2": 170.26, "weight": 0.65, "values": {"electron_barrier_eV": 0.565, "hole_barrier_eV": 0.551, "work_function_of_slab_underside_eV": 5.186, "work_function_of_bare_top_face_eV": 5.338, "vacuum_level_change_on_adding_sheet_eV": -0.079, "rigid_work_of_separation_J_per_m2": 0.308, "spacing_between_outer_planes_A": 3.274}, "largest_force_eV_per_A": 0.017, "structure_from_learned_potential": {"cell_A": [[0.0, 10.012, 0.0], [-17.005, 0.0, 0.0], [0.0, 0.0, 32.426]], "symbols": ["Ti", "Ti", "S", "S", "S", "S", "S", "S", "Ti", "Ti", "S", "S", "S", "S", "S", "S", "Ti", "Ti", "S", "S", "S", "S", "S", "S", "Ti", "Ti", "S", "S", "S", "S", "S", "S", "Ti", "Ti", "S", "S", "S", "S", "S", "S", "Ti", "Ti", "S", "S", "S", "S", "S", "S", "Ti", "Ti", "S", "S", "S", "S", "S", "S", "Ti", "Ti", "S", "S", "S", "S", "S", "S", "Ti", "Ti", "S", "S", "S", "S", "S", "S", "Ti", "Ti", "S", "S", "S", "S", "S", "S", "S", "S", "S", "S", "S", "S", "S", "S", "S", "S", "S", "S", "S", "S", "S", "S", "S", "S", "Ta", "Ta", "Ta", "Ta", "Ta", "Ta", "Ta", "Ta", "Ta", "Ta", "Ta", "Ta", "Ta", "Ta", "Ta", "Ta", "Ta", "Ta", "S", "S", "S", "S", "S", "S", "S", "S", "S", "S", "S", "S", "S", "S", "S", "S", "S", "S", "S", "S", "S", "S", "S", "S", "S", "S", "S", "S", "S", "S", "S", "S", "S", "S", "S", "S", "Ta", "Ta", "Ta", "Ta", "Ta", "Ta", "Ta", "Ta", "Ta", "Ta", "Ta", "Ta", "Ta", "Ta", "Ta", "Ta", "Ta", "Ta", "S", "S", "S", "S", "S", "S", "S", "S", "S", "S", "S", "S", "S", "S", "S", "S", "S", "S"], "positions_A": [[-16.595, 7.325, 23.915], [-14.89, 9.832, 21.244], [-16.58, 8.818, 19.733], [-14.9, 8.338, 25.42], [-16.598, 10.851, 19.743], [-14.896, 11.312, 25.418], [-16.594, 9.829, 23.004], [-14.89, 7.328, 22.15], [-16.595, 12.331, 23.915], [-14.889, 14.84, 21.252], [-16.573, 13.818, 19.753], [-14.9, 13.344, 25.42], [-16.596, 15.85, 19.746], [-14.896, 16.318, 25.418], [-16.596, 14.835, 23.008], [-14.889, 12.333, 22.15], [-13.193, 7.326, 23.923], [-11.492, 9.834, 21.258], [-13.17, 8.813, 19.753], [-11.496, 8.338, 25.425], [-13.194, 10.844, 19.747], [-11.492, 11.312, 25.423], [-13.195, 9.829, 23.016], [-11.49, 7.328, 22.156], [-13.192, 12.331, 23.922], [-11.492, 14.839, 21.249], [-13.18, 13.822, 19.747], [-11.496, 13.344, 25.426], [-13.197, 15.854, 19.748], [-11.492, 16.318, 25.423], [-13.19, 14.835, 23.016], [-11.49, 12.334, 22.155], [-9.79, 7.325, 23.924], [-8.097, 9.833, 21.246], [-9.791, 8.815, 19.752], [-8.091, 8.338, 25.423], [-9.807, 10.846, 19.748], [-8.087, 11.312, 25.42], [-9.789, 9.829, 23.018], [-8.092, 7.328, 22.152], [-9.791, 12.331, 23.925], [-8.098, 14.839, 21.252], [-9.782, 13.824, 19.74], [-8.092, 13.344, 25.422], [-9.804, 15.855, 19.747], [-8.087, 16.318, 25.42], [-9.792, 14.835, 23.016], [-8.094, 12.334, 22.152], [-6.39, 7.325, 23.918], [-4.695, 9.833, 21.241], [-6.392, 8.816, 19.736], [-4.691, 8.338, 25.416], [-6.412, 10.849, 19.742], [-4.687, 11.312, 25.414], [-6.39, 9.829, 23.008], [-4.693, 7.328, 22.145], [-6.39, 12.332, 23.917], [-4.694, 14.838, 21.238], [-6.398, 13.817, 19.753], [-4.691, 13.344, 25.416], [-6.414, 15.849, 19.74], [-4.686, 16.318, 25.414], [-6.388, 14.835, 23.01], [-4.691, 12.334, 22.145], [-2.99, 7.326, 23.911], [-1.29, 9.833, 21.238], [-2.987, 8.814, 19.745], [-1.294, 8.338, 25.415], [-3.006, 10.845, 19.737], [-1.29, 11.311, 25.412], [-2.989, 9.829, 23.003], [-1.288, 7.328, 22.143], [-2.99, 12.331, 23.912], [-1.291, 14.838, 21.239], [-2.985, 13.826, 19.725], [-1.294, 13.343, 25.415], [-3.004, 15.858, 19.739], [-1.29, 16.318, 25.412], [-2.99, 14.835, 23.002], [-1.289, 12.334, 22.143], [-14.156, 8.334, 16.377], [-14.156, 5.0, 16.372], [-11.308, 6.668, 16.353], [-8.415, 8.335, 16.419], [-14.154, 1.665, 16.374], [-11.307, 3.334, 16.351], [-8.418, 4.996, 16.415], [-5.584, 6.672, 16.357], [-2.77, 8.336, 16.225], [-11.306, -0.009, 16.344], [-8.421, 1.663, 16.434], [-5.585, 3.329, 16.358], [-2.771, 4.998, 16.226], [0.048, 6.666, 16.328], [-5.579, -0.004, 16.346], [-2.771, 1.666, 16.231], [0.048, 3.327, 16.322], [0.05, -0.008, 16.304], [-13.295, 6.671, 14.818], [-13.292, 3.337, 14.816], [-10.263, 5.005, 14.866], [-7.526, 6.665, 14.829], [-13.296, -0.007, 14.82], [-10.259, 1.67, 14.872], [-7.525, 3.322, 14.831], [-4.795, 5.001, 14.764], [-1.75, 6.659, 14.735], [-10.257, 8.324, 14.868], [-7.529, 0.01, 14.836], [-4.783, 1.675, 14.759], [-1.754, 3.334, 14.733], [-16.029, 5.002, 14.762], [-4.785, 8.334, 14.758], [-1.761, 0.002, 14.733], [-16.023, 1.677, 14.757], [-16.023, 8.322, 14.758], [-12.242, 8.339, 13.352], [-12.244, 5.003, 13.347], [-9.437, 6.67, 13.283], [-6.639, 8.343, 13.244], [-12.243, 1.662, 13.354], [-9.44, 3.335, 13.29], [-6.64, 4.997, 13.237], [-3.771, 6.668, 13.264], [-0.912, 8.341, 13.176], [-9.44, -0.003, 13.298], [-6.635, 1.662, 13.235], [-3.77, 3.337, 13.26], [-0.91, 5.002, 13.167], [-15.081, 6.666, 13.205], [-3.771, -0.003, 13.262], [-0.908, 1.667, 13.169], [-15.08, 3.336, 13.205], [-15.085, -0.007, 13.214], [-14.171, 8.343, 10.089], [-14.171, 5.006, 10.089], [-11.337, 6.675, 10.089], [-8.503, 8.343, 10.089], [-14.171, 1.669, 10.089], [-11.337, 3.337, 10.089], [-8.503, 5.006, 10.089], [-5.668, 6.675, 10.089], [-2.834, 8.343, 10.089], [-11.337, 0.0, 10.089], [-8.503, 1.669, 10.089], [-5.668, 3.337, 10.089], [-2.834, 5.006, 10.089], [0.0, 6.675, 10.089], [-5.668, 0.0, 10.089], [-2.834, 1.669, 10.089], [0.0, 3.337, 10.089], [0.0, 0.0, 10.089], [-13.226, 6.675, 8.55], [-13.226, 3.337, 8.55], [-10.392, 5.006, 8.55], [-7.558, 6.675, 8.55], [-13.226, 0.0, 8.55], [-10.392, 1.669, 8.55], [-7.558, 3.337, 8.55], [-4.724, 5.006, 8.55], [-1.89, 6.675, 8.55], [-10.392, 8.343, 8.55], [-7.558, 0.0, 8.55], [-4.724, 1.669, 8.55], [-1.89, 3.337, 8.55], [-16.061, 5.006, 8.55], [-4.724, 8.343, 8.55], [-1.89, 0.0, 8.55], [-16.061, 1.669, 8.55], [-16.061, 8.343, 8.55], [-12.282, 8.343, 7.0], [-12.282, 5.006, 7.0], [-9.447, 6.675, 7.0], [-6.613, 8.343, 7.0], [-12.282, 1.669, 7.0], [-9.447, 3.337, 7.0], [-6.613, 5.006, 7.0], [-3.779, 6.675, 7.0], [-0.945, 8.343, 7.0], [-9.447, 0.0, 7.0], [-6.613, 1.669, 7.0], [-3.779, 3.337, 7.0], [-0.945, 5.006, 7.0], [-15.116, 6.675, 7.0], [-3.779, 0.0, 7.0], [-0.945, 1.669, 7.0], [-15.116, 3.337, 7.0], [-15.116, 0.0, 7.0]]}, "structure_after_dft": {"cell_A": [[0.0, 10.012, 0.0], [-17.005, 0.0, 0.0], [0.0, 0.0, 32.426]], "symbols": ["Ti", "Ti", "S", "S", "S", "S", "S", "S", "Ti", "Ti", "S", "S", "S", "S", "S", "S", "Ti", "Ti", "S", "S", "S", "S", "S", "S", "Ti", "Ti", "S", "S", "S", "S", "S", "S", "Ti", "Ti", "S", "S", "S", "S", "S", "S", "Ti", "Ti", "S", "S", "S", "S", "S", "S", "Ti", "Ti", "S", "S", "S", "S", "S", "S", "Ti", "Ti", "S", "S", "S", "S", "S", "S", "Ti", "Ti", "S", "S", "S", "S", "S", "S", "Ti", "Ti", "S", "S", "S", "S", "S", "S", "S", "S", "S", "S", "S", "S", "S", "S", "S", "S", "S", "S", "S", "S", "S", "S", "S", "S", "Ta", "Ta", "Ta", "Ta", "Ta", "Ta", "Ta", "Ta", "Ta", "Ta", "Ta", "Ta", "Ta", "Ta", "Ta", "Ta", "Ta", "Ta", "S", "S", "S", "S", "S", "S", "S", "S", "S", "S", "S", "S", "S", "S", "S", "S", "S", "S", "S", "S", "S", "S", "S", "S", "S", "S", "S", "S", "S", "S", "S", "S", "S", "S", "S", "S", "Ta", "Ta", "Ta", "Ta", "Ta", "Ta", "Ta", "Ta", "Ta", "Ta", "Ta", "Ta", "Ta", "Ta", "Ta", "Ta", "Ta", "Ta", "S", "S", "S", "S", "S", "S", "S", "S", "S", "S", "S", "S", "S", "S", "S", "S", "S", "S"], "positions_A": [[-16.592, 7.317, 23.77], [-14.885, 9.818, 21.11], [-16.584, 8.81, 19.593], [-14.893, 8.335, 25.273], [-16.584, 10.846, 19.623], [-14.894, 11.307, 25.273], [-16.59, 9.818, 22.877], [-14.889, 7.318, 22.003], [-16.592, 12.324, 23.768], [-14.886, 14.824, 21.114], [-16.584, 13.812, 19.611], [-14.894, 13.342, 25.271], [-16.582, 15.847, 19.626], [-14.893, 16.311, 25.272], [-16.595, 14.826, 22.876], [-14.887, 12.323, 22.003], [-13.19, 7.318, 23.775], [-11.486, 9.823, 21.119], [-13.168, 8.795, 19.632], [-11.49, 8.336, 25.274], [-13.183, 10.83, 19.605], [-11.49, 11.306, 25.275], [-13.191, 9.823, 22.885], [-11.489, 7.317, 22.006], [-13.19, 12.324, 23.776], [-11.491, 14.825, 21.108], [-13.19, 13.805, 19.607], [-11.49, 13.341, 25.277], [-13.189, 15.841, 19.605], [-11.49, 16.313, 25.277], [-13.188, 14.826, 22.882], [-11.49, 12.325, 22.004], [-9.789, 7.318, 23.774], [-8.092, 9.82, 21.102], [-9.797, 8.806, 19.606], [-8.087, 8.336, 25.273], [-9.798, 10.841, 19.612], [-8.087, 11.307, 25.273], [-9.784, 9.821, 22.882], [-8.092, 7.32, 22.0], [-9.79, 12.324, 23.775], [-8.096, 14.832, 21.117], [-9.784, 13.813, 19.606], [-8.087, 13.342, 25.271], [-9.794, 15.848, 19.611], [-8.087, 16.312, 25.271], [-9.795, 14.827, 22.883], [-8.093, 12.323, 22.002], [-6.389, 7.319, 23.769], [-4.692, 9.822, 21.103], [-6.39, 8.8, 19.598], [-4.687, 8.337, 25.265], [-6.396, 10.836, 19.595], [-4.688, 11.306, 25.267], [-6.39, 9.821, 22.873], [-4.692, 7.317, 21.995], [-6.389, 12.324, 23.767], [-4.692, 14.827, 21.101], [-6.412, 13.798, 19.64], [-4.688, 13.342, 25.266], [-6.401, 15.834, 19.598], [-4.687, 16.314, 25.268], [-6.387, 14.83, 22.878], [-4.689, 12.324, 21.995], [-2.989, 7.318, 23.764], [-1.284, 9.821, 21.107], [-2.989, 8.797, 19.625], [-1.29, 8.335, 25.267], [-2.988, 10.832, 19.601], [-1.289, 11.306, 25.266], [-2.989, 9.822, 22.873], [-1.285, 7.317, 21.997], [-2.989, 12.324, 23.766], [-1.289, 14.824, 21.102], [-2.997, 13.811, 19.585], [-1.289, 13.341, 25.267], [-2.987, 15.847, 19.601], [-1.29, 16.312, 25.267], [-2.99, 14.826, 22.87], [-1.288, 12.324, 21.996], [-14.188, 8.35, 16.433], [-14.162, 5.016, 16.336], [-11.322, 6.657, 16.327], [-8.405, 8.351, 16.31], [-14.161, 1.679, 16.335], [-11.304, 3.346, 16.398], [-8.425, 4.998, 16.473], [-5.586, 6.684, 16.315], [-2.773, 8.35, 16.26], [-11.321, 0.033, 16.326], [-8.427, 1.699, 16.473], [-5.601, 3.345, 16.404], [-2.785, 5.042, 16.201], [0.034, 6.701, 16.361], [-5.583, 0.009, 16.309], [-2.784, 1.654, 16.203], [0.054, 3.344, 16.206], [0.032, -0.005, 16.353], [-13.326, 6.768, 14.824], [-13.175, 3.349, 14.796], [-10.225, 4.933, 14.859], [-7.522, 6.517, 14.827], [-13.325, -0.078, 14.827], [-10.23, 1.761, 14.859], [-7.522, 3.348, 14.823], [-4.816, 4.937, 14.764], [-1.718, 6.759, 14.717], [-10.354, 8.348, 14.898], [-7.523, 0.178, 14.83], [-4.813, 1.759, 14.764], [-1.874, 3.348, 14.749], [-16.027, 5.159, 14.754], [-4.687, 8.344, 14.72], [-1.725, -0.07, 14.715], [-16.023, 1.535, 14.75], [-16.023, 8.352, 14.75], [-12.239, 8.352, 13.302], [-12.227, 5.042, 13.366], [-9.436, 6.679, 13.317], [-6.65, 8.354, 13.338], [-12.228, 1.651, 13.367], [-9.42, 3.346, 13.227], [-6.626, 4.999, 13.178], [-3.756, 6.656, 13.269], [-0.888, 8.352, 13.106], [-9.436, 0.012, 13.321], [-6.626, 1.694, 13.181], [-3.777, 3.347, 13.2], [-0.906, 5.016, 13.194], [-15.066, 6.695, 13.157], [-3.76, 0.032, 13.27], [-0.908, 1.676, 13.196], [-15.086, 3.348, 13.304], [-15.065, -0.004, 13.157], [-14.171, 8.343, 10.313], [-14.171, 5.006, 10.313], [-11.337, 6.675, 10.313], [-8.503, 8.343, 10.313], [-14.171, 1.669, 10.313], [-11.337, 3.337, 10.313], [-8.503, 5.006, 10.313], [-5.668, 6.675, 10.313], [-2.834, 8.343, 10.313], [-11.337, 0.0, 10.313], [-8.503, 1.669, 10.313], [-5.668, 3.337, 10.313], [-2.834, 5.006, 10.313], [0.0, 6.675, 10.313], [-5.668, 0.0, 10.313], [-2.834, 1.669, 10.313], [0.0, 3.337, 10.313], [0.0, 0.0, 10.313], [-13.226, 6.675, 8.77], [-13.226, 3.337, 8.77], [-10.392, 5.006, 8.77], [-7.558, 6.675, 8.77], [-13.226, 0.0, 8.77], [-10.392, 1.669, 8.77], [-7.558, 3.337, 8.77], [-4.724, 5.006, 8.77], [-1.89, 6.675, 8.77], [-10.392, 8.343, 8.77], [-7.558, 0.0, 8.77], [-4.724, 1.669, 8.77], [-1.89, 3.337, 8.77], [-16.061, 5.006, 8.77], [-4.724, 8.343, 8.77], [-1.89, 0.0, 8.77], [-16.061, 1.669, 8.77], [-16.061, 8.343, 8.77], [-12.282, 8.343, 7.223], [-12.282, 5.006, 7.223], [-9.447, 6.675, 7.223], [-6.613, 8.343, 7.223], [-12.282, 1.669, 7.223], [-9.447, 3.337, 7.223], [-6.613, 5.006, 7.223], [-3.779, 6.675, 7.223], [-0.945, 8.343, 7.223], [-9.447, 0.0, 7.223], [-6.613, 1.669, 7.223], [-3.779, 3.337, 7.223], [-0.945, 5.006, 7.223], [-15.116, 6.675, 7.223], [-3.779, 0.0, 7.223], [-0.945, 1.669, 7.223], [-15.116, 3.337, 7.223], [-15.116, 0.0, 7.223]]}}], "notes_on_the_results": {"notes": ["in the first cell, the contact's top layer has distorted, by up to 0.33 Å, as in a charge density wave that fits this cell or by the sheet's pull, while the slab's bottom was held flat, so the barriers include any change that this makes in the contact", "in the second cell, the contact's top layer has distorted, by up to 0.17 Å, as in a charge density wave that fits this cell or by the sheet's pull, while the slab's bottom was held flat, so the barriers include any change that this makes in the contact"]}, "run_times": ["starting structure from the learned potential PET-MAD, 2 runs (142 to 188 atoms): 158 to 186 s each on 16 vCPUs (AMD EPYC).", "r²SCAN+rVV10 relaxation in our DFT code, 2 runs (142 to 188 atoms): 2,859 to 3,675 s each on 60 vCPUs (AMD EPYC).", "r²SCAN+rVV10 single point in our DFT code, 2 runs (142 to 188 atoms): 248 to 285 s each on 60 vCPUs (AMD EPYC).", "r²SCAN+rVV10 single points on the whole and its two parts in our DFT code, 2 runs (142 to 188 atoms): 198 to 254 s each on 60 vCPUs (AMD EPYC).", "single point in r²SCAN+rVV10, in our DFT code (78 atoms): 168 s on 16 vCPUs (Intel Xeon).", "single point in r²SCAN+rVV10, in our DFT code (108 atoms): 143 s on 32 vCPUs (Intel Xeon)."]}